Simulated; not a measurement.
{"material": "La₃Sn₇ on InAlP₂(001)", "family": "metallic compounds on III–V and II–VI semiconductors", "design": {"semiconductor": "InAlP2", "face": "(001)", "contact": "La3Sn7"}, "name": "La₃Sn₇ on InAlP₂(001)", "semiconductor": "InAlP2", "semiconductor_face": "(001)", "contact": "La3Sn7", "contact_structure": "relaxed from COD 1563210", "contact_space_group": "Cmmm", "spin": "none, so any magnetic order is left out", "terminating_element": null, "segregated_element": null, "method": "Periodic cells of alternating semiconductor and contact, each with two interfaces and its own orientation of the contact, which takes the strain. The learned potential PET-MAD chose each cell's endings and arrangement. Our DFT code then relaxed all but the semiconductor's middle in r²SCAN (PAW, 480 eV). A barrier joins r²SCAN's Fermi level to the bulk's HSE06 band edges through the electrostatic potential in that middle, with spin–orbit coupling in the valence edge. It and the interface energy are means of the cell's two interfaces. The interface energy is against the bulk semiconductor and the strained contact, whose strain energy is the learned potential's, at the chemical potentials given, which are in the middle of any range that is left free, and against the pure element for any added atoms. That with no reservoir has each cell at the potentials that favour it least, of those that the two crystals allow with the difference between the two mixed elements held as given. A relaxation has settled once its forces are under 0.12 eV/Å and the next step promises under 0.03 eV, or once they are under 0.35 eV/Å and two steps have gained under 0.03 eV.", "check_against_measurements": {"summary": "This method failed its comparison with measurements on such contacts. Against 47 published barriers of cleanly laid contacts on III–V crystals, nearly all pure metals and two on an antimony-covered face, it was 0.30 eV off (root mean square), and 0.19 eV too low on average. The difference between two contacts on one crystal was 0.22 eV off, which is worse than the 0.17 eV of predicting none, though the difference between two semiconductors under one metal did beat that. These compounds, the ordered alloys and interface energies are unchecked. So these values are this method's, and aren't known to be a real contact's.", "properties": {}}, "notes": ["every interface is clean and at 0 K; the search lets the outer 3 to 4 Å of each crystal mix, which for a reactive metal can take up most or all of the contact, as that may be only 11 Å thick", "the search is short and can miss the lowest arrangement, and the barriers have no image lowering or band bending", "the k-mesh is shifted to leave out the zone's centre, so states at a band's very edge aren't sampled; a negative barrier means that the Fermi level lies in the band, and its size is rough", "VASP supplied the band edges' small steps from the k-mesh to the true extrema, and the spin–orbit shift", "the two mixed elements' chemical potentials differ as the energies of formation of InP and AlP do, or as nearly as the contact allows", "InAlP₂ is an ordered crystal, which stands for the alloy with equal parts"], "caution": "Some of these results are doubtful; see the notes after them.", "electron_barrier_eV": 0.44, "hole_barrier_eV": 1.79, "hse06_band_gap_eV": 2.23, "interface_energy_J_per_m2": -0.19, "interface_energy_with_no_reservoir_J_per_m2": 0.72, "values_are": "means over the cells", "cells_without_a_result": 0, "barrier_standard_error_eV": 0.14, "barrier_standard_error_is": "from the 0.14 eV by which such a contact's cells usually scatter", "chemical_potentials_against_the_elements_eV": {"In": -0.36, "Al": -1.1, "P": -0.36, "La": -1.26, "Sn": -0.54}, "cells": [{"contact_face": "(010)", "contact_strains_percent": [-2.1, -4.4], "area_angstrom2": 80.5, "formula": "Al20In20La26P46Sn48", "electron_barrier_eV": 0.44, "hole_barrier_eV": 1.79, "interface_energy_J_per_m2": -0.19, "rough_electron_barriers_at_the_semiconductors_upper_and_lower_faces_from_the_field_in_its_middle_eV": [0.33, 0.55], "k_mesh": [4, 4, 1], "largest_force_eV_per_angstrom": 0.112, "relaxation_settled": true, "thickest_mixed_layer_angstrom": 0.4, "contact_atoms": 74, "contact_atoms_over_3.6_angstrom_from_the_semiconductors": 60, "structure_from_the_learned_potential": {"lattice_angstrom": [[4.012, 8.024, 0.0], [-8.024, 4.012, 0.0], [-4.069, -1.002, 50.53]], "species": ["Sn", "Sn", "Sn", "Sn", "Sn", "Sn", "Sn", "Sn", "P", "La", "La", "La", "La", "La", "P", "P", "P", "P", "P", "In", "In", "In", "In", "In", "P", "P", "P", "P", "P", "Al", "Al", "Al", "Al", "Al", "P", "P", "P", "P", "P", "In", "In", "In", "In", "In", "P", "P", "P", "P", "P", "Al", "Al", "Al", "Al", "Al", "P", "P", "P", "P", "P", "In", "In", "In", "In", "In", "P", "P", "P", "P", "P", "Al", "Al", "Al", "Al", "Al", "P", "P", "P", "P", "P", "In", "In", "In", "In", "In", "P", "P", "P", "P", "P", "Al", "Al", "Al", "Al", "Al", "P", "P", "P", "P", "P", "La", "La", "La", "La", "La", "Sn", "Sn", "Sn", "Sn", "Sn", "Sn", "Sn", "Sn", "Sn", "Sn", "Sn", "Sn", "La", "La", "La", "La", "Sn", "Sn", "Sn", "Sn", "Sn", "Sn", "Sn", "Sn", "La", "La", "La", "La", "Sn", "Sn", "Sn", "Sn", "Sn", "Sn", "Sn", "Sn", "La", "La", "La", "La", "Sn", "Sn", "Sn", "Sn", "Sn", "Sn", "Sn", "Sn", "Sn", "Sn", "Sn", "Sn", "La", "La", "La", "La"], "cartesian_positions_angstrom": [[-0.033, 0.861, -15.849], [-5.234, 6.257, -15.764], [-2.663, 10.068, -15.825], [-3.869, 3.432, -15.75], [-0.818, 4.016, -15.565], [2.155, 5.317, -15.573], [-2.096, 7.038, -15.502], [0.922, 8.28, -15.525], [-6.046, 4.027, -13.288], [0.028, 6.074, -13.03], [0.036, 2.083, -12.819], [-0.052, 10.014, -12.77], [-4.03, 10.057, -12.806], [-3.959, 5.945, -12.782], [-6.006, 8.036, -11.618], [-1.998, 4.014, -11.595], [2.037, 8.036, -11.607], [-2.003, 8.022, -11.592], [-5.996, 4.021, -11.117], [2.005, 6.055, -9.894], [-1.99, 5.999, -9.88], [-1.995, 2.01, -9.871], [-6.02, 6.238, -9.754], [-2.011, 9.83, -9.74], [0.01, 6.02, -8.332], [-3.976, 6.048, -8.292], [-4.05, 10.008, -8.284], [0.038, 10.015, -8.288], [-0.027, 2.04, -8.281], [-4.018, 4.022, -7.003], [-4.002, 12.04, -7.004], [0.026, 8.012, -6.99], [-0.014, 4.038, -6.98], [-4.006, 8.027, -6.957], [-6.017, 4.011, -5.714], [1.999, 4.008, -5.7], [2.025, 8.018, -5.705], [-2.019, 4.019, -5.706], [-1.983, 8.027, -5.703], [-2.006, 10.03, -4.14], [-6.018, 6.018, -4.14], [2.006, 6.018, -4.14], [-2.006, 2.006, -4.14], [-2.006, 6.018, -4.14], [0.0, 10.03, -2.588], [-4.012, 6.018, -2.588], [-4.012, 10.03, -2.588], [0.0, 2.006, -2.588], [0.0, 6.018, -2.588], [-4.012, 4.012, -1.294], [-4.012, 8.024, -1.294], [0.0, 0.0, -1.294], [0.0, 4.012, -1.294], [0.0, 8.024, -1.294], [-6.018, 4.012, 0.0], [2.006, 4.012, 0.0], [2.006, 8.024, 0.0], [-2.006, 4.012, 0.0], [-2.006, 8.024, 0.0], [-2.006, 10.03, 1.552], [-6.018, 6.018, 1.552], [2.006, 6.018, 1.552], [-2.006, 2.006, 1.552], [-2.006, 6.018, 1.552], [0.0, 10.03, 3.104], [-4.012, 6.018, 3.104], [-4.012, 10.03, 3.104], [0.0, 2.006, 3.104], [0.0, 6.018, 3.104], [-4.012, 4.012, 4.398], [-4.012, 8.024, 4.398], [0.0, 0.0, 4.398], [0.0, 4.012, 4.398], [0.0, 8.024, 4.398], [-6.018, 4.008, 5.707], [2.007, 4.006, 5.706], [2.005, 8.015, 5.708], [-2.006, 4.004, 5.704], [-2.004, 8.022, 5.707], [-2.01, 6.012, 7.232], [-2.016, 2.0, 7.238], [2.0, 6.01, 7.241], [-2.007, 10.029, 7.24], [-6.023, 6.014, 7.244], [-4.014, 10.014, 8.81], [-4.011, 6.008, 8.808], [-0.012, 1.986, 8.809], [-0.009, 5.986, 8.81], [-0.005, 10.025, 8.818], [-0.005, 8.001, 10.061], [-4.011, 8.014, 10.079], [-4.014, 12.016, 10.078], [-0.02, 3.981, 10.09], [-4.001, 4.014, 10.092], [1.98, 8.012, 11.491], [-6.028, 7.977, 11.51], [-1.986, 7.997, 11.513], [-6.006, 4.026, 11.522], [-2.016, 3.998, 11.577], [-0.106, 10.031, 12.728], [-3.963, 6.104, 12.755], [-0.08, 1.914, 12.759], [0.116, 5.936, 12.756], [-4.013, 10.044, 12.834], [1.954, 7.121, 15.428], [-4.967, 8.122, 15.45], [-7.098, 4.12, 15.464], [-2.011, 9.228, 15.488], [0.068, 3.368, 15.591], [-1.253, 6.242, 15.609], [-2.829, 2.076, 15.632], [-4.149, 4.964, 15.697], [-0.009, 8.159, 18.654], [-4.034, 10.167, 18.777], [-2.022, 4.152, 18.047], [-6.031, 6.156, 18.607], [-3.031, 7.2, 18.192], [1.02, 5.17, 18.156], [-5.068, 3.122, 18.205], [-1.002, 1.11, 18.166], [-1.993, 9.14, 20.931], [1.96, 7.173, 20.93], [-3.983, 5.126, 20.794], [-0.058, 3.172, 20.796], [-1.039, 6.104, 20.821], [-5.057, 8.119, 20.923], [-2.993, 2.18, 20.823], [-7.015, 4.186, 20.92], [-3.024, 7.135, 23.345], [0.971, 5.142, 23.348], [-5.015, 3.151, 23.343], [-1.018, 1.155, 23.347], [-0.016, 8.158, 24.315], [-4.028, 10.162, 24.302], [-2.021, 4.146, 24.338], [-6.035, 6.154, 24.33], [-1.016, 6.158, 26.204], [-5.03, 8.166, 26.2], [-3.027, 2.135, 26.201], [-7.043, 4.142, 26.193], [-2.021, 9.163, 27.173], [1.986, 7.159, 27.184], [-4.03, 5.144, 27.166], [-0.024, 3.143, 27.174], [-0.02, 8.176, 29.65], [-4.015, 10.164, 29.606], [-2.048, 4.136, 29.648], [-6.023, 6.142, 29.609], [-3.014, 7.13, 29.617], [0.967, 5.147, 29.622], [-5.014, 3.155, 29.65], [-1.021, 1.154, 29.643], [-1.022, 6.152, 31.962], [-5.041, 8.153, 31.872], [-3.052, 2.152, 32.068], [-7.024, 4.163, 31.928], [-4.032, 5.173, 32.394], [-0.025, 3.141, 32.266], [-2.05, 9.165, 32.259], [2.006, 7.156, 32.196]]}, "structure_relaxed_in_r2scan": {"lattice_angstrom": [[4.012, 8.024, 0.0], [-8.024, 4.012, 0.0], [-4.058, -0.996, 50.72]], "species": ["Sn", "Sn", "Sn", "Sn", "Sn", "Sn", "Sn", "Sn", "P", "La", "La", "La", "La", "La", "P", "P", "P", "P", "P", "In", "In", "In", "In", "In", "P", "P", "P", "P", "P", "Al", "Al", "Al", "Al", "Al", "P", "P", "P", "P", "P", "In", "In", "In", "In", "In", "P", "P", "P", "P", "P", "Al", "Al", "Al", "Al", "Al", "P", "P", "P", "P", "P", "In", "In", "In", "In", "In", "P", "P", "P", "P", "P", "Al", "Al", "Al", "Al", "Al", "P", "P", "P", "P", "P", "In", "In", "In", "In", "In", "P", "P", "P", "P", "P", "Al", "Al", "Al", "Al", "Al", "P", "P", "P", "P", "P", "La", "La", "La", "La", "La", "Sn", "Sn", "Sn", "Sn", "Sn", "Sn", "Sn", "Sn", "Sn", "Sn", "Sn", "Sn", "La", "La", "La", "La", "Sn", "Sn", "Sn", "Sn", "Sn", "Sn", "Sn", "Sn", "La", "La", "La", "La", "Sn", "Sn", "Sn", "Sn", "Sn", "Sn", "Sn", "Sn", "La", "La", "La", "La", "Sn", "Sn", "Sn", "Sn", "Sn", "Sn", "Sn", "Sn", "Sn", "Sn", "Sn", "Sn", "La", "La", "La", "La"], "cartesian_positions_angstrom": [[0.018, 1.035, -15.922], [-5.121, 6.174, -15.853], [-2.845, 10.129, -15.876], [-3.953, 3.285, -15.833], [-0.96, 4.043, -15.571], [2.116, 5.185, -15.564], [-2.054, 7.134, -15.515], [1.018, 8.24, -15.551], [-6.056, 4.024, -13.278], [0.02, 6.069, -13.059], [0.042, 2.088, -12.866], [-0.046, 10.007, -12.837], [-4.029, 10.06, -12.831], [-3.962, 5.947, -12.842], [-5.998, 8.021, -11.59], [-1.984, 4.019, -11.561], [2.03, 8.032, -11.569], [-2.012, 8.031, -11.571], [-5.95, 4.022, -11.105], [2.013, 6.032, -9.886], [-2.002, 6.012, -9.875], [-1.993, 2.009, -9.872], [-6.019, 6.204, -9.761], [-2.008, 9.86, -9.753], [0.007, 6.021, -8.314], [-3.979, 6.049, -8.26], [-4.045, 10.007, -8.257], [0.037, 10.012, -8.267], [-0.026, 2.031, -8.258], [-4.012, 4.018, -7.002], [-4.003, 12.036, -6.996], [0.026, 8.014, -6.986], [-0.018, 4.03, -6.983], [-4.009, 8.025, -6.95], [-6.012, 4.012, -5.697], [1.992, 4.01, -5.683], [2.022, 8.019, -5.685], [-2.017, 4.019, -5.685], [-1.986, 8.027, -5.685], [-2.006, 10.03, -4.14], [-6.018, 6.018, -4.14], [2.006, 6.018, -4.14], [-2.006, 2.006, -4.14], [-2.006, 6.018, -4.14], [0.0, 10.03, -2.588], [-4.012, 6.018, -2.588], [-4.012, 10.03, -2.588], [0.0, 2.006, -2.588], [0.0, 6.018, -2.588], [-4.012, 4.012, -1.294], [-4.012, 8.024, -1.294], [0.0, 0.0, -1.294], [0.0, 4.012, -1.294], [0.0, 8.024, -1.294], [-6.018, 4.012, 0.0], [2.006, 4.012, 0.0], [2.006, 8.024, 0.0], [-2.006, 4.012, 0.0], [-2.006, 8.024, 0.0], [-2.006, 10.03, 1.552], [-6.018, 6.018, 1.552], [2.006, 6.018, 1.552], [-2.006, 2.006, 1.552], [-2.006, 6.018, 1.552], [0.0, 10.03, 3.104], [-4.012, 6.018, 3.104], [-4.012, 10.03, 3.104], [0.0, 2.006, 3.104], [0.0, 6.018, 3.104], [-4.012, 4.012, 4.398], [-4.012, 8.024, 4.398], [0.0, 0.0, 4.398], [0.0, 4.012, 4.398], [0.0, 8.024, 4.398], [-6.019, 4.01, 5.692], [2.006, 4.006, 5.692], [2.005, 8.015, 5.692], [-2.006, 4.005, 5.689], [-2.006, 8.022, 5.691], [-2.009, 6.013, 7.238], [-2.01, 1.998, 7.241], [2.002, 6.009, 7.247], [-2.004, 10.028, 7.244], [-6.019, 6.014, 7.249], [-4.011, 10.021, 8.786], [-4.008, 6.014, 8.787], [-0.006, 1.994, 8.786], [-0.007, 5.996, 8.784], [0.0, 10.029, 8.787], [-0.002, 8.009, 10.038], [-4.012, 8.021, 10.059], [-4.012, 12.022, 10.055], [-0.014, 3.99, 10.066], [-4.001, 4.014, 10.064], [1.986, 8.014, 11.442], [-6.025, 7.982, 11.461], [-1.988, 8.011, 11.46], [-6.004, 4.031, 11.471], [-2.013, 4.003, 11.511], [-0.102, 10.038, 12.702], [-3.962, 6.115, 12.718], [-0.061, 1.907, 12.736], [0.119, 5.945, 12.736], [-4.009, 10.051, 12.819], [1.969, 7.119, 15.418], [-4.961, 8.145, 15.457], [-7.112, 4.118, 15.473], [-2.014, 9.232, 15.475], [0.061, 3.324, 15.552], [-1.206, 6.257, 15.58], [-2.88, 2.064, 15.6], [-4.142, 5.011, 15.641], [-0.012, 8.155, 18.615], [-4.039, 10.168, 18.765], [-2.027, 4.146, 17.914], [-6.033, 6.155, 18.514], [-3.021, 7.169, 18.186], [0.988, 5.15, 18.159], [-5.046, 3.135, 18.205], [-1.021, 1.135, 18.163], [-1.984, 9.14, 20.902], [1.944, 7.177, 20.906], [-3.999, 5.132, 20.774], [-0.048, 3.171, 20.766], [-1.044, 6.106, 20.784], [-5.067, 8.106, 20.873], [-2.991, 2.181, 20.788], [-7.018, 4.204, 20.872], [-3.023, 7.136, 23.338], [0.969, 5.14, 23.343], [-5.018, 3.158, 23.334], [-1.021, 1.16, 23.342], [-0.01, 8.159, 24.336], [-4.039, 10.161, 24.336], [-2.017, 4.144, 24.347], [-6.038, 6.164, 24.355], [-1.019, 6.163, 26.205], [-5.026, 8.17, 26.21], [-3.031, 2.136, 26.196], [-7.039, 4.134, 26.187], [-2.015, 9.166, 27.202], [1.99, 7.167, 27.235], [-4.024, 5.139, 27.15], [-0.026, 3.14, 27.202], [-0.038, 8.19, 29.745], [-3.999, 10.17, 29.701], [-2.061, 4.158, 29.719], [-6.013, 6.116, 29.677], [-3.046, 7.121, 29.673], [0.964, 5.126, 29.69], [-4.99, 3.168, 29.728], [-1.027, 1.18, 29.737], [-1.032, 6.145, 32.014], [-5.042, 8.135, 31.921], [-3.043, 2.143, 32.197], [-7.025, 4.167, 32.034], [-4.023, 5.163, 32.513], [-0.028, 3.15, 32.412], [-2.053, 9.159, 32.377], [1.992, 7.14, 32.272]]}}], "notes_on_the_results": {"notes": ["in cell 1 the two interfaces together are rich in the semiconductor's anions, as the search could choose among a face's endings and add atoms; a real contact with fewer to draw on could have another barrier", "a negative interface energy may mean that the two crystals gain by reacting, or may come from where a free chemical potential was put in its range. The barrier is that of the arrangements found, and another search could give a different one", "the search could add or remove atoms at the chemical potentials given, as if from a reservoir, and the interface energy includes what that gained; had the two crystals been their only source, with pure elements left over or the alloy's proportions shifted, the same cells would give 0.72 J/m², or less if those elements reacted in turn", "along (001) this ordered alloy is a stack of pure planes, and the search tried only three of each face's four endings, so which parent compound's layer meets the contact, and a surplus of up to a plane, may come from that limit or from only a slight preference"]}, "run_times": ["structure search with the learned potential PET-MAD (160 atoms): 454 s on 16 vCPUs (Intel Xeon).", "r²SCAN relaxation in our DFT code (160 atoms): 244 s on 16 vCPUs (Intel Xeon).", "r²SCAN single point in our DFT code (160 atoms): 440 s on 60 vCPUs (AMD EPYC)."]}